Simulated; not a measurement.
{"subject": "Segregation of F as an interstitial to the coincidence interface of tetragonal WSi2(110) with Si-terminated 3C-SiC(111)", "series": ["Guests as interstitials at the coincidence interface of tetragonal WSi2(110) with Si-terminated 3C-SiC(111), in which the guest changes", "F as an interstitial at the interfaces of WSi2 (C11b), in which the other material or the faces that meet changes"], "method": "Plane-wave PAW r²SCAN, at a cutoff of 570 eV, with no spin–orbit coupling, zero-point energy or entropy. The periodic cell has 144 sites and one guest for every 0.71 nm² of the interface, 9.0 Å from its images. Its size is fixed, and its second interface, whose atoms are held, is 13.6 Å away across the WSi2. The learned potential PET-MAD proposed forms at the interface from 66 starts. r²SCAN relaxed 7 of those forms, mostly the likeliest to be lowest. The perfect crystal, in a cell of 81 sites, was searched likewise. Throughout, the perfect crystal included, the guest is an added atom. It may prefer another sort of site, which isn't compared here. A guest beside a vacancy wasn't tried, and a large one may lie lower there. Nor was it tried on the sites of the SiC or inside that, where it may lie lower. Relaxations ran to 0.015 eV/Å, looser than the program's default, on 6 k-points with a Gaussian smearing of 0.25 eV. Each energy is a single point on 35 k-points, at a smearing of 0.15 eV, with a search for lower electronic states, extrapolated to no smearing. In those the program solves a few k-points and interpolates to the rest, which isn't its default, and the search's trials take a coarser mesh. The other cells' meshes are about as dense. The other methods are such single points on r²SCAN's lowest structures, scaled to their own volume of WSi2: PBEsol (510 eV, lengths × 0.9988) and RPBE (510 eV, lengths × 1.011). Neighbours are an element's atoms up to 1.25 times as far as its nearest. A segregation energy is a form's energy less that of the guest's lowest form in the perfect crystal, so a negative one means that the interface binds it. The perfect crystal's two low forms were also relaxed in r²SCAN in a cell of 432 sites, where that method puts the other one lower. That changes its lowest energy by -0.14 eV in r²SCAN, +0.03 eV in PBEsol and +0.03 eV in RPBE, and the segregation energies count from there. Whether the guest would dissolve or precipitate isn't tested.", "known_errors": "In our tests on 6 cases at interfaces, twice the area moved the lowest segregation energy by 0.04 eV on average (8% of the mean size, and at most 0.11 eV), and the change in the work of separation by 0.07 eV on average (8% of the mean size, and at most 0.18 eV). Harder searches on other potentials found a form over 0.05 eV lower, in the bulk or at the interface, in none of 20 random cases, and on the faces in 4 of 20. None of those tests had a compound wire or SiO2. An added guest in a conducting compound has many forms. In MoSi2 and WSi2 a defect's energy can converge slowly with the cell's size. So a weak binding's sign may differ at a lower coverage. ", "lab_check": "Too few measurements could be compared to pass or fail our segregation energies at interfaces. Against the only one, a loosely measured enthalpy at Al's interface with Al₂O₃, r²SCAN bound the guest too weakly, by 57% of the measured size.", "clean_interface": {"method": "r²SCAN", "surface_cells_of_wire_and_partner": [4, 9], "angle_between_their_shortest_lattice_vectors_deg": 0.2, "wire_strain_percent": 0, "partner_principal_strains_percent": [-1.7, -2.5], "wire_thickness_A": 13.6, "partner_thickness_A": 10.5, "wire_atoms_in_a_full_layer": 12, "wire_atoms_added_at_the_interface": 0, "wires_outer_layers": [{"atoms": 12, "spacing_from_the_partners_first_layer_A": 2.44}], "pairs_across_the_interface": {"Si-C": {"shortest_A": 3.12}, "Si-Si": {"shortest_A": 2.34, "within_2.66_A": {"pairs_per_nm2": 2.8, "mean_A": 2.35}}, "W-C": {"shortest_A": 3.35}, "W-Si": {"shortest_A": 2.52, "within_3.28_A": {"pairs_per_nm2": 9.9, "mean_A": 2.79}}}, "work_of_separation_J_m2": 3.45, "work_of_parting_one_layer_within_the_wire_J_m2": 3.96, "found_by": "learned potentials' searches over translations and the number of the wire's formula units, with the lowest forms relaxed in r²SCAN. The orientation and termination were chosen, and the interface was kept sharp."}, "in_the_perfect_crystal": [{"form": "interstitial", "r²SCAN": {"nearest_site_of_the_clean_cell_A": 1.04, "guest_to_neighbours_A": {"Si": [1.67], "W": [2.15, 2.15]}, "guest_Voronoi_volume_A3": 10.2, "largest_move_of_the_host_A": 0.64, "guest_Bader_charge_e": -0.98}}, {"form": "interstitial", "r²SCAN": {"nearest_site_of_the_clean_cell_A": 1.01, "guest_to_neighbours_A": {"Si": [1.58], "W": [1.99]}, "guest_Voronoi_volume_A3": 10.5, "largest_move_of_the_host_A": 0.59, "guest_Bader_charge_e": -0.99, "above_the_lowest_eV": 0.03}}], "at_the_interface": [{"form": "interstitial, on the plane", "such_places_per_nm2": 2.82, "r²SCAN": {"nearest_site_of_the_clean_cell_A": 1.1, "guest_to_neighbours_A": {"Si": [1.73, 1.8], "W": [2.35]}, "guest_Voronoi_volume_A3": 12.1, "largest_move_of_the_host_A": 0.71, "guest_Bader_charge_e": -0.99, "segregation_energy_eV": -4.86}}, {"form": "interstitial, on the plane", "such_places_per_nm2": 2.82, "r²SCAN": {"nearest_site_of_the_clean_cell_A": 1.29, "guest_to_neighbours_A": {"Si": [1.68], "W": [2.14]}, "guest_Voronoi_volume_A3": 11.7, "largest_move_of_the_host_A": 0.44, "guest_Bader_charge_e": -0.95, "segregation_energy_eV": -4.72}}, {"form": "interstitial, on the plane", "such_places_per_nm2": 2.82, "r²SCAN": {"nearest_site_of_the_clean_cell_A": 1.22, "guest_to_neighbours_A": {"Si": [1.65], "W": [2.13]}, "guest_Voronoi_volume_A3": 12.1, "largest_move_of_the_host_A": 0.45, "guest_Bader_charge_e": -0.94, "segregation_energy_eV": -4.68}}, {"form": "interstitial, on the plane", "such_places_per_nm2": 2.82, "r²SCAN": {"nearest_site_of_the_clean_cell_A": 1.22, "guest_to_neighbours_A": {"Si": [1.66], "W": [2.14]}, "guest_Voronoi_volume_A3": 11.8, "largest_move_of_the_host_A": 0.47, "guest_Bader_charge_e": -0.95, "segregation_energy_eV": -4.58}}, {"form": "interstitial, 0.3 Å from the plane", "such_places_per_nm2": 2.82, "r²SCAN": {"nearest_site_of_the_clean_cell_A": 1.22, "guest_to_neighbours_A": {"Si": [1.74], "W": [2.15]}, "guest_Voronoi_volume_A3": 10.4, "largest_move_of_the_host_A": 0.54, "guest_Bader_charge_e": -0.95, "segregation_energy_eV": -4.31}}], "lowest_form": {"segregation_energy_eV": {"r²SCAN": -4.86, "PBEsol": -4.58, "RPBE": -4.41}, "agreement": "The methods agree on the sign. In r²SCAN, PBEsol and RPBE the interface binds the guest. They span 0.45 eV, or 9% of the largest."}, "cohesion": {"method": "The cell is parted between its two materials by 13 Å of vacuum, with a dipole correction, and relaxed. The change in the work of separation is the guest's energy on the faces less that in its lowest form at the interface (Rice and Wang's measure), so a positive one strengthens it and a negative one embrittles it. This is ideal brittle parting, with no plasticity, and it matters only as far as the guest gathers there. r²SCAN relaxed 3 of the potential's forms on the faces. The two materials stay joined at the cell's second interface.", "lab_check": "This sort missed its lab check, of the sign of a guest's effect on adhesion. With the guest in the lowest form that counted on either face, r²SCAN (in some cases r²SCAN+rVV10) had the right sign in 12 of 13 cases where it lowers a measured adhesion, and in 6 of 11 where it raises one (3 of 11 before we found values on oxides' faces unsound, and stopped counting them). With the guest kept on the wire's face those were 9 of 13 and 9 of 11. Most of the measurements are loose, and a bare face can be far more reactive than a real one.", "doubts": ["Some of these results are doubtful; see the notes after them."], "with_the_guest_on_the_face_of_the_wire": {"form": "added, 2.0 Å beyond the outermost plane of the face of WSi2", "r²SCAN": {"guest_to_neighbours_A": {"W": [1.9]}, "largest_move_of_the_host_A": 0.25, "guest_Bader_charge_e": -0.66, "change_in_work_function_eV": 0.46, "segregation_energy_eV": -6.96}, "change_in_work_of_separation_eV_per_guest": {"r²SCAN": -2.1, "PBEsol": -2.29, "RPBE": -2.53}, "at_this_coverage": {"r²SCAN": {"J_m2": -0.47, "percent_of_the_clean_work": -13.8}}, "agreement": "The methods agree on the sign. In r²SCAN, PBEsol and RPBE it lowers the work of this parting, which isn't the easiest. They span 0.43 eV, or 17% of the largest."}, "with_the_guest_on_the_face_of_the_other_material": {"form": "added, 1.6 Å beyond the outermost plane of the face of SiC", "r²SCAN": {"guest_to_neighbours_A": {"Si": [1.6]}, "largest_move_of_the_host_A": 0.01, "guest_Bader_charge_e": -0.89, "change_in_work_function_eV": 0.18, "segregation_energy_eV": -8.52}, "change_in_work_of_separation_eV_per_guest": {"r²SCAN": -3.66, "PBEsol": -3.79, "RPBE": -3.98}, "at_this_coverage": {"r²SCAN": {"J_m2": -0.83, "percent_of_the_clean_work": -24.0}}, "agreement": "The methods agree on the sign. In r²SCAN, PBEsol and RPBE it lowers the work of separation of the interface. They span 0.32 eV, or 8% of the largest."}, "notes_on_the_results": {"doubts": ["In r²SCAN, PBEsol and RPBE, on the faces, the cell without the guest is magnetic, and the guest can change its moments."]}}, "structure": {"about": "The lowest form at the interface, relaxed in r²SCAN, in Å, from the guest outwards. The interface is normal to z.", "cell": [[9.029, 0.0, 0.0], [4.459, 7.851, 0.0], [-0.456, -0.265, 24.148]], "atoms": "F 0.00 0.00 0.00; Si 0.01 -0.39 1.69; Si 0.06 -0.91 -1.55; W 0.01 2.02 -1.19; C -0.01 1.36 2.07; Si 2.32 0.74 -1.35; C -1.50 -1.30 1.98; Si -2.33 0.77 -1.36; C 1.51 -1.29 2.01; Si 1.42 2.21 1.22; Si -1.45 2.23 1.25; W -2.23 -1.87 -1.32; Si 2.96 -0.51 1.16; W 2.29 -1.88 -1.27; Si -2.97 -0.49 1.17; Si 0.03 -3.28 -1.25; Si -1.51 -2.98 1.17; Si 1.58 -2.97 1.19; C 2.97 1.29 1.75; C -2.99 1.30 1.77; W 1.12 0.09 -3.56; Si -1.12 1.41 -3.52; Si -1.18 -1.22 -3.62; Si -0.01 1.34 3.90; Si 2.27 3.33 -1.26; Si -2.29 3.35 -1.26; C 0.04 -3.90 1.76; Si -1.51 -1.32 3.85; Si 1.53 -1.32 3.87; Si 1.17 -2.54 -3.54; Si 1.10 2.70 -3.49; Si -4.49 -0.53 -1.29; C 1.52 0.44 4.44; C -1.52 0.44 4.44; Si 2.99 1.29 3.68; W -3.38 0.09 -3.58; C 0.01 -2.20 4.43; Si -3.01 1.30 3.71; C -4.51 -1.30 1.85; Si 3.40 -1.22 -3.53; Si 4.50 2.18 1.07; Si 3.37 1.41 -3.59; W 4.50 2.06 -1.46; C -2.97 -3.91 1.89; W -1.11 -3.83 -3.57; Si 0.03 -3.92 3.70; C -0.03 3.08 4.47; Si -3.36 -2.52 -3.48; Si -4.49 -3.05 1.27; Si -4.46 -3.23 -1.07; C -3.02 -2.20 4.41; C 3.04 -2.20 4.45; Si 0.01 -0.54 -5.83; Si -4.51 -1.31 3.75; C 2.99 3.03 4.34; W -0.01 2.07 -5.80; Si -2.98 -3.93 3.77; C 4.50 0.44 4.34; Si -2.27 0.77 -5.82; Si 2.24 0.76 -5.84; W 2.27 -1.85 -5.80; Si 1.51 0.42 6.30; Si -1.52 0.42 6.32; W -2.25 -1.85 -5.82; Si 0.01 -3.16 -5.82; Si 0.01 -2.21 6.31; C 0.01 -0.45 6.92; Si -0.04 3.05 6.35; Si 2.24 3.39 -5.81; Si -2.26 3.39 -5.80; Si 5.64 2.72 -3.57; Si -3.02 -2.21 6.29; Si 3.02 -2.22 6.34; Si -4.50 -0.54 -5.82; C 1.48 2.17 6.92; C -5.99 -3.90 1.92; C -1.54 2.14 6.99; C -3.03 -0.46 6.88; Si 2.99 3.02 6.25; C 3.01 -0.47 6.92; W -5.60 -3.83 -3.51; W 4.50 2.08 -5.82; C -1.50 -3.09 6.87; Si 4.50 0.42 6.25; C 1.50 -3.08 6.99; Si -4.50 -3.16 -5.79; C 5.99 3.04 4.39; Si -5.99 -3.92 3.79; W 1.12 0.13 -8.07; Si -1.13 -1.18 -8.08; Si -1.13 1.45 -8.08; C 4.49 2.15 6.90; Si 1.15 -2.48 -8.08; Si 1.10 2.74 -8.08; W -3.39 0.14 -8.06; Si 0.02 -0.46 8.80; Si 3.38 -1.18 -8.08; C -4.50 -3.07 7.00; Si 3.38 1.44 -8.09; W -1.11 -3.80 -8.06; Si -3.36 -2.48 -8.09; Si 1.49 2.15 8.79; Si 5.99 3.03 6.31; Si -3.03 -0.48 8.74; Si -1.54 2.13 8.92; Si 3.02 -0.48 8.79; Si -1.50 -3.11 8.74; C -1.50 -1.35 9.29; Si 1.51 -3.11 8.92; C 0.02 1.25 9.54; C 1.51 -1.32 9.54; C 2.97 1.25 9.35; C -3.08 1.20 9.48; Si 4.48 2.13 8.79; Si 5.61 2.74 -8.08; C -0.06 -3.99 9.48; Si 0.01 -0.49 -10.41; Si -4.50 -3.10 8.91; W -0.02 2.12 -10.29; W -5.62 -3.79 -8.04; C -4.49 -1.31 9.49; Si -2.27 0.78 -10.35; Si 2.24 0.80 -10.41; W -2.25 -1.81 -10.28; W 2.27 -1.81 -10.29; C -2.94 -3.97 9.49; Si -0.01 -3.11 -10.35; Si -2.29 3.42 -10.29; Si 2.24 3.42 -10.37; Si -4.51 -0.48 -10.37; Si -1.56 -1.39 11.16; W 4.49 2.11 -10.31; W 0.67 -0.09 11.58; Si -4.49 -3.12 -10.29; Si 2.93 1.23 11.23; Si -1.63 1.21 11.61; Si 0.61 2.53 11.51; C -6.01 -3.98 9.50; Si 0.66 -2.73 11.61; Si 2.91 -1.43 11.51; W -3.84 -0.10 11.55; W -1.57 -4.00 11.55; Si -3.80 -2.69 11.65; Si 5.17 2.53 11.61; W -6.07 -4.01 11.72"}, "run_times": ["relaxations with the learned potential PET-MAD, which propose the guest's sites, 4 runs (81 to 144 atoms): 204 to 435 s each on 16 vCPUs (AMD EPYC, Intel Xeon).", "r²SCAN relaxation, 35 runs (81 to 145 atoms): 89 to 1,526 s each on 8 vCPUs (AMD EPYC, Intel Xeon).", "r²SCAN single point, with a search for lower electronic states, in the DFT code, 5 runs (81 to 82 atoms): 285 to 490 s each on 8 vCPUs (AMD EPYC, AMD EPYC 9755, Intel Xeon).", "PBEsol stresses of the perfect crystal, for its lattice, in the DFT code (3 atoms): 22 s on 16 vCPUs (AMD EPYC).", "PBEsol single point, with a search for lower electronic states, in the DFT code, 4 runs (81 to 82 atoms): 159 to 404 s each on 8 vCPUs (AMD EPYC, Intel Xeon).", "RPBE stresses of the perfect crystal, for its lattice, in the DFT code (3 atoms): 25 s on 16 vCPUs (AMD EPYC).", "RPBE single point, with a search for lower electronic states, in the DFT code, 4 runs (81 to 82 atoms): 163 to 254 s each on 8 vCPUs (AMD EPYC, Intel Xeon).", "r²SCAN single point, with a search for lower electronic states, in the DFT code (144 atoms): 616 s on 16 vCPUs (Intel Xeon).", "r²SCAN single point, with a search for lower electronic states, in the DFT code, 11 runs (144 to 433 atoms): 33 to 119 s each on one H100.", "PBEsol single point, with a search for lower electronic states, in the DFT code, 8 runs (144 to 433 atoms): 21 to 65 s each on one H100.", "RPBE single point, with a search for lower electronic states, in the DFT code, 8 runs (144 to 433 atoms): 19 to 92 s each on one H100.", "r²SCAN relaxation, 7 runs (144 to 433 atoms): 20 to 39 s each on one H100.", "r²SCAN relaxation (144 atoms): 473 s on 16 vCPUs (Intel Xeon)."]}